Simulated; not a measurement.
{"formula": "CaMgSn", "space_group": "Pnma", "property": "Mössbauer parameters", "of": {"nucleus": "119Sn"}, "method": {"name": "r²SCAN", "program": "dft", "known_error": "In our tests its isomer shifts missed 27 measured ones by 0.12 mm/s on average, and its splittings were typically a quarter off, and too large for tin(II)."}, "notes": ["The parameters are for atoms at rest. The splitting has the sign of eQVzz, for the excited nucleus's tabulated quadrupole moment Q of −132 mb (Stone, IAEA, INDC(NDS)-0833, 2021).", "The isomer shift is against CaSnO₃ or SnO₂, from the density at the nucleus by a straight line that is fitted to measured shifts. How well it ranks similar crystals hasn't been tested.", "Spin–orbit coupling is left out, which can move the gradients at and beside Sn. In our tests it moved some heavy elements' by next to nothing, and Bi's in Bi₂Se₃ by over half."], "caution": "The crystal's structure or ground state is in some doubt; see the notes after the results.", "structure": {"cell": {"a": 7.871, "b": 4.695, "c": 8.745}, "sites": [["Ca", "4c", 0.0188, 0.25, 0.1837], ["Mg", "4c", 0.1432, 0.25, 0.5635], ["Sn", "4c", 0.2664, 0.25, 0.8849]], "relaxed_in": "r²SCAN", "starting_structure": "a measured one from the Crystallography Open Database"}, "values": {"sites": {"Sn": {"isomer_shift_mm_per_s": 1.77, "quadrupole_splitting_mm_per_s": -0.64, "Vzz_1e21_V_per_m2": 7.63, "asymmetry": 0.23, "Vzz_axis": "at 54° to its shortest bond (to Mg)"}}}, "ground_state": {"method": "r²SCAN", "program": "dft", "energy_above_hull_meV_per_atom": 0, "magnetic_order": "none"}, "notes_on_the_results": {"notes": ["By Löwdin's projections, Sn's valence shell holds 1.55 s and 4.11 p electrons, of which the p orbital along the axis of Vzz holds 1.34 electrons, and the two across it 1.39 each on average. These counts move charge from anions to cations, so they compare only between sites with like neighbours, and to about 0.03 electron. So small an imbalance says little about the gradient. In a few test crystals an s electron was worth about +3.6 mm/s of shift, and a p electron −0.4.", "The remaining notes are on the crystal's structure and ground state.", "Learned potentials relaxed some other structures of this formula and put them higher, and DFT didn't calculate them, so one may still be lower.", "The ground state's bands, in r²SCAN, touch or overlap only slightly, and that functional can close a real gap."]}, "run_times": {"this_property": ["r²SCAN single point with electric field gradients, 2 runs (12 atoms): 10 s (300 k-points) and 13 s (600 k-points) on 16 vCPUs (AMD EPYC).", "r²SCAN single point (12 atoms, 300 k-points): 15 s on 16 vCPUs (AMD EPYC).", "Together these used 10 vCPU-minutes."]}}